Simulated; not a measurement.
{"formula": "RbLi2(BH4)3", "space_group": "P6_222", "property": "lattice thermal conductivity", "of": {"temperature_K": 300}, "method": {"name": "harmonic phonons by finite displacements in r²SCAN", "program": "Our DFT code for the forces and phonopy 4.13 for the interpolation, with our own scripts for the force constants and sums", "known_error": "In our tests of r²SCAN, 11 of 136 crystals with a measured structure had an imaginary mode, and in 7 crystals whose lowest mode was at 20i to 73i cm⁻¹, VASP's lay within 9 cm⁻¹ of it."}, "notes": ["The remaining notes are on the crystal's structure and ground state.", "The gap in r²SCAN is typically 20 to 30% too narrow, by our tests."], "caution": "Some of these results are doubtful; see the notes after them.", "values": {"conductivity_W_per_m_K": null}, "structure": {"cell": {"a": 7.314, "c": 11.61}, "sites": [["Rb", "3c", 0.5, 0, 0], ["Li", "6i", 0.1345, 0.269, 0], ["B", "3b", 0, 0, 0.5], ["B", "6f", 0.5, 0, 0.2946], ["H", "12k", 0.0395, 0.1524, 0.7739], ["H", "12k", 0.0769, 0.4226, 0.3091], ["H", "12k", 0.1403, 0.507, 0.9011]], "relaxed_in": "r²SCAN", "starting_structure": "a calculated one from the Materials Cloud three-dimensional crystals database, as copied in the data set Massive Atomic Diversity"}, "ground_state": {"method": "r²SCAN", "program": "our DFT code", "energy_above_hull_meV_per_atom": 7, "magnetic_order": "none"}, "notes_on_the_results": {"notes": ["No conductivity was calculated, since the Boltzmann equation needs every phonon to be real.", "There are imaginary modes at 4 of the 4 wavevectors that were calculated. The lowest calculated mode is 277i cm⁻¹ at Γ. It has 96% of its kinetic energy on H. H moves furthest. So the crystal would distort at 0 K, unless zero-point motion prevents it. Heat can make such a structure stable, which harmonic phonons can't show."]}, "run_times": {"this_property": ["Our DFT code, r²SCAN single point (54 atoms, 24 k-points): 24 s on 4 vCPUs (AMD EPYC).", "Our DFT code, r²SCAN single point, 128 runs: from 7 s (54 atoms, 24 k-points) to 26 s (108 atoms, 12 k-points) on 16 vCPUs (AMD EPYC), summing to 29 min.", "Our DFT code, r²SCAN DFPT permittivity and Born charges with their ground state (54 atoms, 32 k-points, further k-points of its own for the field's response): 14 s on 16 vCPUs (AMD EPYC).", "phonopy, phonon spectrum and thermal properties from given force constants (54 atoms): 12 s on 4 vCPUs (AMD EPYC).", "phonopy, phonon density of states from given force constants (54 atoms): 4 s on 4 vCPUs (AMD EPYC).", "Together these used 7.8 vCPU-hours."]}}